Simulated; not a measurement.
{"formula": "C6H4BrCu2N5", "space_group": "Cc", "property": "refractive index and optical absorption", "method": {"name": "r²SCAN+rVV10 by independent particles, moved to HSE06's gap, without excitons, local fields, phonons or spin–orbit coupling", "program": "dft", "known_error": "In our tests on 54 crystals with direct gaps over 1.2 eV, it missed the refractive index measured below the gap by 3% on average, while Abbe numbers were about a quarter too high, and absorption near the edge was often only half the measured."}, "notes": ["Local fields, which are strong in a molecule or a molecular ion, would lower the index most along its bonds, and can halve the birefringence.", "The onsets share the error of HSE06's gap. In our tests on 80 compounds of Cu or Ag, HSE06 missed the measured gap by 0.35 eV on average, and was usually too narrow.", "The remaining notes are on the crystal's structure and ground state.", "r²SCAN binds monovalent Cu in halides too weakly against divalent Cu and the metal, by 0.3 to 0.5 eV for each Cu atom in our tests against measurement. So it makes the real CuCl, CuBr and CuI unstable, and halides with less Cu too stable.", "r²SCAN+rVV10 puts Cu's and Ag's filled d levels too high, so such a compound's gap is typically 0.6 to 1.1 eV too narrow, and can close."], "values": {"refractive_index_at_long_wavelengths": 2.06, "electronic_permittivity": 4.23, "refractive_index_at_589_nm": 2.2, "refractive_index_at_589_nm_by_polarisation": {"along b": 1.88, "nearly perpendicular to the ab plane": 2.17, "at 6° from a": 2.5}, "birefringence_at_long_wavelengths": 0.464, "birefringence_at_589_nm": 0.62, "abbe_number": null, "onset_of_direct_absorption_at_1_per_μm_eV": 2.57, "onset_above_band_gap_eV": 0.16, "onset_of_direct_absorption_at_10_per_μm_eV": 2.76, "direct_absorption_at_589_nm_per_μm": 0, "efficiency_of_an_ideal_solar_cell_0.5_μm_thick_by_direct_absorption_percent": 10.4}, "structure": {"cell": {"a": 19.565, "b": 3.679, "c": 11.498, "beta": 103.43}, "sites": [["Cu", "4a", 0, 0.03, 0], ["Cu", "4a", 0.0977, 0.1493, 0.8151], ["C", "4a", 0.2143, 0.0437, 0.7173], ["C", "4a", 0.2446, 0.3288, 0.9006], ["C", "4a", 0.2809, 0.0932, 0.6996], ["C", "4a", 0.3131, 0.3812, 0.8909], ["C", "4a", 0.3318, 0.2717, 0.7863], ["C", "4a", 0.3985, 0.3556, 0.7577], ["N", "4a", 0.1949, 0.1678, 0.8152], ["N", "4a", 0.4055, 0.325, 0.645], ["N", "4a", 0.4576, 0.4885, 0.8289], ["N", "4a", 0.4693, 0.4424, 0.646], ["N", "4a", 0.5017, 0.4612, 0.2565], ["H", "4a", 0.1743, 0.0954, 0.1516], ["H", "4a", 0.227, 0.4283, 0.9776], ["H", "4a", 0.2936, -0.0025, 0.6181], ["H", "4a", 0.3497, 0.5197, 0.9624], ["Br", "4a", 0.0906, 0.4694, 0.5059]], "relaxed_in": "r²SCAN+rVV10", "starting_structure": "a measured one from the Crystallography Open Database"}, "ground_state": {"method": "r²SCAN+rVV10", "program": "dft", "energy_above_hull_meV_per_atom": 268, "magnetic_order": "none"}, "notes_on_the_results": {"notes": ["Every transition is moved up by 1.08 eV, which makes the least direct gap 2.55 eV, as in HSE06. The band gap in HSE06 is 2.41 eV, and without phonons nothing is absorbed between the two.", "The transition across r²SCAN+rVV10's least direct gap, at Γ, is forbidden or nearly so: its Kane energy 2|p|²/m is under 0.01 eV. The first transition at that point whose mean Kane energy is 1 eV or more lies 2.79 eV higher.", "The polarisations' onsets lie close together: their spread, from where one reaches 1 per μm to where all do, is 0.04 eV.", "Up to 10 eV, the mean ε₂, smoothed, has 5 peaks, of which the lowest in energy and the most prominent are 1.4 at 2.8 eV, 4.0 at 3.8 eV, 4.6 at 5.6 eV and 4.2 at 6.7 eV.", "The mean index rises by 0.2735 from 656 to 486 nm, for an Abbe number of 4.4, which doesn't count, since the crystal absorbs at or near those wavelengths.", "Sunlight (AM1.5G) offers 7.4 mA/cm² above the band gap of 2.41 eV, of which a film 500 nm thick on a mirror, with no reflection at its front, absorbs 5.4 by direct transitions. With only the radiative loss of a perfect absorber with that gap, a film's efficiency would be 10.4%."]}, "run_times": {"this_property": ["HSE06 single point with band energies (36 atoms, 60 k-points, bands at 5 k-points): 80 s on 32 vCPUs (AMD EPYC).", "r²SCAN+rVV10 single point with independent-particle optics, 2 runs (36 atoms, 60 k-points): 53 s (1 k-point for the optics, 45 empty bands) and 9.1 min (94 empty bands) on 16 vCPUs (AMD EPYC).", "Together these used 3.4 vCPU-hours."]}}